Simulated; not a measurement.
{"formula": "Hf3Zr3FeSn2", "space_group": "P-62m", "property": "magnetic ground state among collinear orders", "method": {"name": "r²SCAN", "program": "dft", "known_error": "On metals of V to Ni other than oxides and halides in our tests, it told rightly whether a magnet has a net moment or is an antiferromagnet in 82 of 96, made strong magnets' net moments 14% too large on average, and gave moments to 13 of 22 that have no magnetic order. Its competing phases and elements may have used any of our builds. Put on one zero, their energies agreed within 0.13 meV per atom in nine of ten, but about one magnetic run in fifty ended in another state."}, "notes": ["The moments are spins alone, and a site's is that within a sphere whose radius is about 0.4 of its atom's shortest bond.", "The values with spin–orbit coupling rest on a further run, with no atom moved and the spins started along c. All the others leave it out.", "r²SCAN puts the magnetic metals Cr, Fe and Co too low in energy beside many of their compounds, so one that has been made can seem unstable, most of all where that element is among its competing phases.", "Plain r²SCAN's moments in the antiferromagnetic metals that we tested were about right where the measured ones are large, but 1 to 2 μB too high where those are about 2 μB or less. Plain r²SCAN also gives moments, small or large, to many metals that have no magnetic order."], "caution": "Some of these results are doubtful; see the notes after them.", "values": {"magnetic_order": "antiferromagnetic", "kind_of_order_is_decided_in_this_method": true, "net_moment_μB_per_formula_unit": 0.0, "site_moments_μB": {"Hf": [0.06, -0.06], "Zr": [0.04, -0.04, 0.0], "Fe": [1.63, -1.63]}, "with_spin_orbit": {"sizes_of_spin_moments_μB": {"Fe": 1.59}}, "without_it_on_the_same_k_points": {"sizes_of_spin_moments_μB": {"Fe": 1.6}}, "list_of_orders": [{"order": "the ground state's order (spins opposed in none of the Fe–Fe pairs at 3.56 Å and 2/3 at 7.87 Å)", "energy_meV_per_magnetic_atom": -4.3}, {"order": "parallel spins", "energy_meV_per_magnetic_atom": 0}, {"order": "spins opposed in none of the Fe–Fe pairs at 3.56 Å and 1/3 at 7.87 Å", "energy_meV_per_magnetic_atom": 0.3}, {"order": "spins opposed in half of the Fe–Fe pairs at 3.56 Å and 2/3 at 7.87 Å", "energy_meV_per_magnetic_atom": 42}, {"order": "spins opposed in all of the Fe–Fe pairs at 3.56 Å and none at 7.87 Å", "energy_meV_per_magnetic_atom": 102}]}, "structure": {"cell": {"a": 7.891, "c": 3.537}, "sites": [["Hf", "3f", 0.2393, 0, 0], ["Zr", "3g", 0.6069, 0, 0.5], ["Fe", "1b", 0, 0, 0.5], ["Sn", "2c", "1/3", "2/3", 0]], "relaxed_in": "r²SCAN", "starting_structure": "a calculated one from the Open Quantum Materials Database"}, "ground_state": {"method": "r²SCAN", "program": "dft", "energy_above_hull_meV_per_atom": 25}, "notes_on_the_results": {"notes": ["By their coarse meshes of k-points, the list's energies can be several meV off.", "Spins are parallel out to 7.07 Å, and opposed in 2/3 of the Fe–Fe pairs at 7.89 Å and in 2/3 at 8.65 Å. The spins form alternating (100) layers, 6.8 Å apart.", "This is the lowest state found from 12 collinear starts. The list's distances and energies, per Fe, are from rougher runs with fewer k-points, on the structure relaxed from parallel spins. With the two compared states relaxed and with the full k-points, this state lies 9.4 meV per Fe below parallel spins. The list leaves out further states, from +48 up.", "In its magnetic order, a distortion strains the crystal by up to 0.5% and shifts atoms by up to 0.09 Å, which is averaged out in the structure that is given."]}}